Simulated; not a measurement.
{"title": "Cl₂ breaking its Cl–Cl bond, on bare Ti(0001)", "sort": "an etchant's dissociation", "process": "chemical etching, by neutral molecules or atoms in a vacuum, with no ions, light or solvent", "equation": "the surface + Cl₂(g) → 2 Cl (each on 3 Ti)", "notation": "A star marks an atom that is bound to the rest of the solid, a dot a dangling bond, and (g) one molecule or atom in the gas.", "surface": "bare Ti(0001).", "molecules": ["Cl₂, chlorine"], "series": [{"series": "A molecule breaks one of its bonds on a bare surface (the surface: bare Ti(0001))", "what_changes": "the etchant", "here": "Cl₂"}, {"series": "A molecule breaks one of its bonds on a bare surface (the etchant: Cl₂)", "what_changes": "the surface and its site", "here": "bare Ti(0001)"}], "method": {"slab": "The slab was cut from the bulk crystal, with 4 atomic layers. The lowest 2 are held at the bulk's places. For this record DFT relaxed all but the 32 held atoms of the slab's 64 (Ti₆₄), in a periodic cell of 11.71 by 11.71 Å at 120° (1.19 nm²) that is 25 Å high.", "dft": "Plane-wave PAW DFT, with a cutoff of 510 eV (around which the plane waves fade out), a 3×3 mesh of k-points centred on Γ, Gaussian smearing of 0.2 eV and a dipole correction. Each gas is one molecule in a box, at the same cutoff. Structures were converged on r²SCAN+rVV10's own forces, to 0.03 eV/Å unless a doubt says otherwise, by our optimiser, in which a learned potential only chooses the next point. Each energy is then a single point with a search for lower electronic states, magnetic ones included. That search keeps the metal's magnetic order.", "search": "Paths were searched with the potential PET-MAD (PET-MAD-S 1.6, learned from r²SCAN without spin), with D3(BJ) added. From 2 choices of reacting atoms it relaxed 80 poses with the bonds half made, tried to climb from 16 of them to saddles, and drove the bonds from 10 other starts, and found 10 paths, repeats included. The choices were of these sorts: with only Cl drawn to Ti; with Cl drawn to Ti and Cl to Ti. One of the lowest paths was then tried in DFT. A lower path, or another reaction altogether, may exist. Any barrier between the gas and the path's start wasn't searched for in DFT. Beside those counts, a second search from 40 new starts, with another learned potential, offered DFT no further path. The lowest product was sought from poses of the whole gas, and then by 341 relaxations in another learned potential, with the fragments set down at random sites or as in like cases' products. DFT relaxed 4 of the forms that those searches gave. The times that are listed leave out those searches' runs on the potentials.", "zero_point_terms": "They are harmonic, from the vibrations of 3 atoms at and around the reacting bonds, with all the others held."}, "known_errors": ["This sort of step hasn't been checked against measurements. Where 17 saddles from the same search were set against experiments, mostly for small molecules on silicon and metals, r²SCAN+rVV10's energy from the gas was off by 0.38 eV on average (70% of their mean size), and too low in 16. In a related check of 14 measured bonds of H, O, Cl and I atoms to metals, r²SCAN+rVV10 overbound by a mean 12% (28% in the four with a halogen), where RPBE erred by 5%.", "In a random 44 steps with a whole barrier, a harder search from another seed moved that by a mean 0.04 eV (3%), and lowered no highest saddle by over 0.05 eV, but in two it found only a barrier 0.3 or 0.5 eV (5 or 48%) higher. Of eight with a partial or stray path, it lowered one by 1.05 eV (75% of those barriers' mean). Of 11 with no barrier, it gave a saddle in one. ", "Energies are electronic ones, extrapolated to no smearing, with no zero-point, thermal or entropy terms and no spin–orbit coupling. They hold for this slab and coverage, and the slab's size wasn't varied for this case."], "doubts": ["Some of these results are doubtful; see the notes after them."], "reacting_bonds": {"mechanism_searched": "One Cl–Cl bond parts. The halves were drawn towards open atoms of the surface, but are free to end anywhere, or to part further.", "site_and_mechanism": "with only Cl drawn to Ti", "bonds_to_break": ["Cl65–Cl66"], "pairs_that_the_search_drew_together": ["Ti49–Cl65"]}, "outcome": "No barrier was found along this path. DFT followed it downhill to the reacted state. It starts 0.33 eV below the reactants apart, with the gas's nearest atom 3.9 Å from one of the surface's. The lowest product found is another form of 2 Cl (each on 3 Ti).", "values": [{"quantity": "barrier from the path's start to its end", "definition": "No saddle was found, in r²SCAN+rVV10. The other methods didn't test that.", "eV": {"r²SCAN+rVV10": 0.0}}, {"quantity": "reaction energy", "definition": "The energy of the path's end less that of the reactants apart. It's negative where the step releases energy. The product is the minimum in which this path ends, and may not be the lowest.", "eV": {"r²SCAN+rVV10": -7.6, "rev-vdW-DF2": -7.23, "RPBE": -6.27}, "zero_point_term_to_add_eV": {"r²SCAN+rVV10": 0.03}}, {"quantity": "reaction energy to the lowest product found", "definition": "The energy of the same bond's splitting, to the lowest product of a separate search over sites and conformers, which a learned potential proposed and DFT relaxed. No path to that product was calculated. This case's series take this value. In it Cl65 is bonded to Ti64, Ti61 and Ti49; Cl66 is bonded to Ti54, Ti50 and Ti49.", "eV": {"r²SCAN+rVV10": -7.77, "rev-vdW-DF2": -7.45, "RPBE": -6.47}}], "notes": ["rev-vdW-DF2's values are less sure, since the program warned of the surface before the step and the path's end (unconfirmed state).", "In rev-vdW-DF2 the atoms' moments differ much from r²SCAN+rVV10's in the surface before the step and the path's end.", "In RPBE the atoms' moments differ much from r²SCAN+rVV10's in the surface before the step and the path's end."], "states": {"about": "All of these are r²SCAN+rVV10's, unless a key names another method. An atom's number is its place in the cell, and a bonded neighbour is any atom within about 1.3 times the sum of the covalent radii, which at a saddle can be a mere contact. Energies count from the surface before the step, with any arriving gas far away. Bader's charges are left out where their basins were doubtful, and on a slab with covalent bonds between like atoms, where their signs can mislead. Löwdin's are on another scale, and are too positive by the electrons that their orbitals miss, as their mean shows. Atoms' moments are Hirshfeld's. Where a molecule has no bound empty level, its LUMO is a state of its box. A d band's centre is taken from 10 eV below the Fermi level to 5 eV above. The dipole is the whole cell's, and is positive where its positive end is on top.", "in_order": [{"state": "the surface before the step", "is": "a minimum", "bonded_neighbours_Å": {"Ti49": "9 Ti at 2.77 to 2.93"}, "loewdin_charges_e": {"Ti49": 0.2, "mean of all atoms": 0.18}, "moments_muB": {"cell": 0.58, "Ti49": -1.5}, "work_function_eV": 4.06, "d_band_centres_from_the_fermi_level_eV": {"Ti49": 1.01}, "cell's_moment_by_method_muB": {"r²SCAN+rVV10": 0.6, "rev-vdW-DF2": 13.9, "RPBE": 1.9}, "dipole_e_Å": 0.01}, {"state": "the arriving gas", "is": "a molecule of Cl₂", "lengths_Å": {"Cl65–Cl66": 1.99}, "bonded_neighbours_Å": {"Cl65": "Cl66 1.99", "Cl66": "Cl65 1.99"}, "bader_charges_e": {"Cl65": 0.0, "Cl66": 0.0}, "loewdin_charges_e": {"Cl65": 0.05, "Cl66": 0.05, "mean of all atoms": 0.05}, "homo_lumo_gap_eV": {"r²SCAN+rVV10": 3.47}}, {"state": "the path's start", "is": "no minimum, but the point from which DFT's free relaxation began, as the potential's search placed it", "energy_eV": -0.33, "lengths_Å": {"Cl65–Cl66": 2.14, "Ti49–Cl65": 3.9}}, {"state": "the path's end", "is": "a minimum", "energy_eV": -7.6, "lengths_Å": {"Cl65–Cl66": 3.32, "Ti49–Cl65": 2.55}, "bonded_neighbours_Å": {"Ti49": "Cl66 2.55, Cl65 2.55, 9 Ti at 2.88 to 2.97", "Cl65": "Ti50 2.47, Ti61 2.51, Ti49 2.55", "Cl66": "Ti52 2.47, Ti64 2.51, Ti49 2.55"}, "loewdin_charges_e": {"Ti49": 0.38, "Cl65": -0.33, "Cl66": -0.33, "mean of all atoms": 0.17}, "moments_muB": {"cell": 2.36, "Ti49": -1.19, "Cl65": -0.15, "Cl66": -0.15}, "work_function_eV": 4.11, "dipole_e_Å": -0.03, "other_bonds_since_the_reactants": "Ti49–Cl66, Ti50–Cl65, Ti52–Cl66, Ti61–Cl65 and Ti64–Cl66 formed"}]}, "structures": {"about": "Positions in Å of the reacting groups and the atoms that hold them, with the vacuum along +z. The minima and saddles are r²SCAN+rVV10's. The slab is periodic in its plane, so two bonded atoms may be printed a cell apart.", "the path's start": "Ti49 1.47 0.84 13.02; Ti50 0.01 3.38 13.00; Ti52 2.93 -1.69 12.98; Ti61 -1.45 0.84 13.00; Ti64 0.00 -1.68 12.99; Cl65 0.77 1.08 16.84; Cl66 1.00 1.03 18.97", "the path's end": "Ti49 1.46 0.85 13.19; Ti50 0.02 3.43 13.02; Ti52 2.98 -1.70 13.02; Ti61 -1.50 0.85 13.02; Ti64 -0.01 -1.72 13.01; Cl65 -0.15 1.83 14.89; Cl66 1.51 -1.05 14.89"}, "notes_on_the_results": {"doubts": ["This slab's lowest state is magnetic in r²SCAN+rVV10, and more weakly so in RPBE, which wasn't checked against a measurement.", "The program warned of the lowest product in rev-vdW-DF2 (unconfirmed state)."]}, "run_times": ["search for the step's paths with the learned potential PET-MAD and D3(BJ) (66 atoms): 204 s on 16 vCPUs (Intel Xeon).", "starts for a second search with the learned potential PET-MAD and D3(BJ) (66 atoms): 300 s on 8 vCPUs (AMD EPYC).", "searches for saddles and their ends with a learned potential, and not DFT (66 atoms): 13 s on one shared H100.", "r²SCAN+rVV10 relaxation, with the learned potential PET-MAD choosing the steps, 5 runs (64 to 66 atoms): 344 to 833 s each on 32 vCPUs (AMD EPYC 9755, Intel Xeon, Intel Xeon 6975P-C).", "r²SCAN+rVV10 single point, with a search for lower electronic states, 7 runs (64 to 66 atoms): 407 to 737 s each on 32 vCPUs (AMD EPYC 9755, Intel Xeon, Intel Xeon 6975P-C).", "r²SCAN+rVV10 relaxation of a molecule in the DFT code, with the learned potential PET-MAD choosing the steps (2 atoms): 10 s on 8 vCPUs (AMD EPYC).", "r²SCAN+rVV10 single point of a molecule in the DFT code, with a search for lower electronic states (2 atoms): 13 s on 8 vCPUs (AMD EPYC).", "r²SCAN+rVV10 search for saddles and their ends in the DFT code, with the learned potential PET-MAD choosing the steps (66 atoms): 1,388 s on 32 vCPUs (Intel Xeon).", "rev-vdW-DF2 single point, with a search for lower electronic states, 3 runs (64 to 66 atoms): 445 to 1,149 s each on 32 vCPUs (AMD EPYC 9755, Intel Xeon, Intel Xeon 6975P-C).", "RPBE single point, with a search for lower electronic states, 3 runs (64 to 66 atoms): 200 to 470 s each on 32 vCPUs (Intel Xeon, Intel Xeon 6975P-C).", "rev-vdW-DF2 single point of a molecule in the DFT code, with a search for lower electronic states (2 atoms): 9 s on 8 vCPUs (AMD EPYC).", "RPBE single point of a molecule in the DFT code, with a search for lower electronic states (2 atoms): 5 s on 8 vCPUs (AMD EPYC).", "r²SCAN+rVV10 force constants by finite differences in the DFT code, 2 runs (64 to 66 atoms): 544 to 1,351 s each on 32 vCPUs (AMD EPYC 9755, Intel Xeon).", "r²SCAN+rVV10 force constants by finite differences in the DFT code (2 atoms): 23 s on 8 vCPUs (AMD EPYC)."]}